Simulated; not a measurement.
{"material": "amorphous As₃₉Sb₇Se₅₄", "family": "chalcogenide glasses", "design": {"Ge": 0, "As": 39, "Sb": 7, "Si": 0, "Ga": 0, "chalcogens": {"Se": 100}}, "nominal_atomic_percent": {"As": 39, "Sb": 7, "Se": 54.0}, "method": "One small cell of this glass, which a learned potential quenched from the melt. r²SCAN-D3 in the DFT code relaxed the atoms without spin, in a cell whose volume the potential had set, and HSE06 was run on the result. A gap lies between a cell's highest filled and lowest empty levels at Γ. The gap without tail states leaves about four orbitals per hundred atoms out of each band. The formation energy is from the elements' crystals, with no correction. The quench is many orders of magnitude faster than any real melt's, and the glass has no hydrogen or pores, so a deposited film may be denser or lighter. This composition may crystallise or unmix when it is really melted. In tests r²SCAN-D3 lowered the potential's resting cells by 20 to 75 meV/atom, so the potential's structures are approximate. No glass with Sb and without Ge was compared with measurements. In such selenides this potential has given Sb four Se at 2.72 Å, where measured Ge–Ga–Sb–Se glasses have three at 2.58 Å, so this network may be its artefact.", "check_against_measurements": "None of these values has been checked against measurements.", "atoms_in_the_cell": {"As": 32, "Sb": 6, "Se": 44}, "shows_crystalline_order": false, "formation_energy_ev_per_atom": -0.04, "r2scan_gap_ev": 1.251, "r2scan_gap_without_tail_states_ev": 1.639, "hse06_gap_ev": 1.684, "hse06_gap_without_tail_states_ev": 2.113, "relaxation": {"converged": true, "steps": 30, "energy_change_ev": -2.773, "largest_force_left_ev_per_angstrom": 0.056}, "structure_from_the_learned_potential": {"cubic_cell_side_angstrom": 13.525, "positions_angstrom": {"As": [[2.109, 12.617, 12.437], [1.042, 4.474, 11.759], [0.834, 9.564, 2.901], [4.313, 3.234, 2.637], [3.39, 11.257, 8.27], [11.367, 2.495, 2.54], [12.769, 6.338, 11.691], [3.622, 0.041, 10.683], [13.172, 13.143, 7.358], [7.353, 0.761, 3.023], [7.775, 7.382, 11.79], [10.446, 10.353, 1.827], [6.594, 1.22, 5.371], [3.01, 8.771, 8.661], [4.215, 5.438, 13.247], [11.163, 11.147, 9.75], [12.047, 7.63, 3.994], [11.78, 3.211, 10.234], [8.727, 10.659, 10.146], [7.71, 4.391, 8.685], [8.531, 7.17, 6.176], [5.88, 12.709, 13.446], [13.229, 4.152, 2.734], [0.055, 13.263, 3.955], [4.384, 10.076, 3.541], [8.046, 12.083, 4.018], [0.019, 9.661, 12.046], [4.635, 3.207, 6.907], [11.784, 5.144, 4.51], [1.202, 3.177, 4.466], [10.663, 6.533, 7.225], [4.47, 13.344, 5.454]], "Sb": [[8.372, 13.27, 10.91], [4.379, 6.715, 6.336], [6.482, 7.88, 1.653], [1.239, 7.403, 1.185], [12.045, 0.215, 13.288], [7.686, 3.983, 0.454]], "Se": [[11.066, 11.917, 7.481], [0.85, 1.128, 12.628], [3.009, 4.862, 7.567], [9.225, 9.355, 12.095], [9.901, 8.486, 3.336], [9.013, 7.802, 8.436], [2.152, 8.892, 12.795], [6.052, 4.483, 12.04], [10.34, 12.236, 3.324], [12.27, 7.091, 0.41], [1.894, 1.215, 3.266], [4.093, 7.789, 2.828], [11.023, 13.461, 10.742], [0.44, 3.917, 9.515], [7.385, 5.019, 6.371], [11.086, 2.621, 0.14], [11.067, 3.003, 7.929], [5.301, 1.078, 12.043], [12.46, 1.121, 5.571], [8.874, 2.299, 8.3], [4.739, 11.477, 10.273], [5.226, 11.41, 6.715], [5.719, 3.087, 9.048], [12.838, 10.776, 1.528], [3.158, 3.391, 0.515], [9.891, 4.312, 3.281], [12.077, 8.273, 6.326], [8.835, 6.372, 0.21], [8.293, 13.231, 6.126], [8.274, 13.041, 13.486], [5.699, 8.263, 12.711], [13.18, 8.158, 10.155], [10.76, 5.333, 10.8], [5.236, 7.927, 8.492], [0.933, 11.86, 5.763], [2.879, 4.822, 3.77], [6.23, 10.441, 2.025], [2.991, 5.703, 11.172], [5.237, 0.218, 2.052], [0.858, 11.502, 10.699], [2.378, 8.386, 6.373], [3.402, 1.13, 7.193], [6.268, 4.674, 2.546], [2.577, 11.136, 2.328]]}}, "structure_relaxed_by_dft": {"cubic_cell_side_angstrom": 13.525, "positions_angstrom": {"As": [[1.756, 12.966, 12.697], [1.102, 4.405, 11.197], [1.188, 9.148, 2.663], [4.077, 2.764, 1.91], [3.403, 11.692, 8.681], [11.519, 2.489, 2.795], [13.3, 6.523, 10.956], [3.607, 0.367, 11.242], [12.874, 13.507, 7.737], [7.614, 0.127, 3.375], [7.86, 7.207, 11.848], [10.646, 10.121, 2.139], [6.737, 1.206, 5.419], [2.833, 9.234, 8.835], [4.148, 5.332, 12.861], [11.199, 11.167, 10.059], [12.362, 7.436, 4.153], [11.89, 3.377, 9.881], [8.879, 10.283, 10.302], [7.548, 4.776, 8.263], [8.236, 7.353, 5.493], [5.774, 12.335, 0.297], [13.331, 4.152, 2.894], [0.077, 12.913, 4.406], [4.569, 9.921, 3.68], [8.201, 11.677, 4.787], [13.412, 10.004, 11.872], [4.67, 3.493, 6.404], [12.062, 5.039, 4.84], [1.292, 2.926, 4.475], [10.175, 6.973, 6.983], [4.53, 13.41, 5.73]], "Sb": [[8.098, 12.812, 11.093], [4.611, 7.363, 6.532], [6.563, 7.468, 1.915], [1.633, 7.423, 0.541], [11.492, 0.336, 13.306], [7.6, 3.639, 13.483]], "Se": [[10.997, 11.921, 7.812], [0.292, 1.367, 12.822], [3.077, 5.268, 6.915], [9.404, 9.06, 12.298], [10.459, 7.796, 2.758], [8.318, 8.385, 7.641], [2.11, 9.225, 12.282], [5.995, 4.334, 11.619], [10.542, 11.585, 4.057], [12.731, 6.94, 13.29], [1.584, 0.897, 3.23], [4.253, 7.53, 3.191], [10.301, 0.703, 11.033], [0.563, 3.669, 8.958], [7.222, 5.153, 5.88], [10.928, 2.768, 0.488], [10.93, 3.077, 7.703], [5.32, 0.968, 12.808], [12.215, 0.963, 5.625], [8.688, 2.661, 8.297], [4.503, 11.693, 10.819], [5.409, 11.871, 7.359], [5.69, 3.262, 8.585], [13.001, 10.599, 1.694], [2.763, 3.455, 0.001], [10.056, 4.111, 3.862], [11.832, 8.523, 6.207], [8.985, 5.878, 0.001], [8.472, 13.452, 6.475], [8.173, 12.464, 0.134], [5.858, 8.037, 12.981], [12.601, 9.221, 9.673], [11.202, 5.699, 10.208], [5.036, 8.278, 9.004], [1.039, 12.223, 6.531], [3.215, 4.177, 3.678], [6.645, 10.037, 2.429], [3.038, 5.738, 10.747], [5.438, 13.111, 2.57], [0.779, 11.976, 10.74], [2.453, 8.831, 6.457], [3.274, 1.594, 6.953], [6.082, 4.168, 2.066], [2.901, 10.775, 2.085]]}}, "run_times": ["a learned potential's quench at 0.5 K/ps in LAMMPS, 4 melts to a run, 4 runs (400 atoms): 5,578 to 5,833 s each on 4 vCPUs (AMD EPYC).", "a learned potential's quench of 6 small cells in LAMMPS (82 atoms): 216 s on 4 vCPUs (AMD EPYC).", "r²SCAN-D3 relaxation, 6 runs (79 to 82 atoms): 150 to 510 s each on 16 vCPUs (AMD EPYC, Intel Xeon).", "r²SCAN-D3 single point, 6 runs (79 to 82 atoms): 8 to 34 s each on 16 vCPUs (AMD EPYC, Intel Xeon).", "HSE06 single point, 6 runs (79 to 82 atoms): 27 to 95 s each on 16 vCPUs (AMD EPYC, Intel Xeon)."]}